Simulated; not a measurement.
{"formula": "CaMg3GeN4", "space_group": "Cm", "property": "point defect", "of": {"defect": "Al on Ge's site"}, "method": {"name": "r²SCAN supercell at one k-point, searched from several starting structures in PBEsol, relaxed in VASP, given its energies by single points in our DFT code, corrected for its size, and set against HSE06's band edges", "program": "VASP 6.6.1 for the supercells' structures, with our DFT code for their energies, our DFT code for the band edges and the permittivity, and pydefect 0.10.1 for the correction", "known_error": "Twenty-four acceptors' levels were 0.26 eV from measured ones on average, and mostly too deep; formation energies were 0.5 eV off for Schottky and Frenkel pairs, nearly all in halides, and a like calculation of neutral oxygen vacancies was 0.8 eV off. All those tests but the oxygen vacancies' had VASP's energies for the supercells, and not our DFT code's. The cells weren't relaxed again in our DFT code, which would usually change the energies only slightly."}, "notes": ["Charges from +1 to −1 were calculated, in a supercell of 72 atoms whose images lie 10.6 Å apart. There, at one mean-value k-point, away from Γ, VASP relaxed eight defect structures with PBEsol, and then, with r²SCAN, the best at each charge that the defect held. A relaxation stops, often at its first step in the second functional, once it is predicted to gain under 4 meV more in the first or 8 meV in the second, and that gain is counted. One that runs out of steps may have up to 50 meV left. The size correction (after Kumagai and Oba) uses a static permittivity of 10.5 to 15.8 by axis.", "The remaining notes are on the crystal's structure and ground state.", "The gap in r²SCAN is typically 20 to 30% too narrow, by our tests."], "caution": "Some of these results are doubtful; see the notes after them.", "structure": {"cell": {"a": 11.378, "b": 3.296, "c": 8.249, "beta": 131.99}, "sites": [["Ca", "2a", 0, 0, 0], ["Mg", "2a", 0.1413, 0, 0.7886], ["Mg", "2a", 0.3381, 0, 0.5367], ["Mg", "2a", 0.7895, 0, 0.152], ["Ge", "2a", 0.5856, 0, 0.3785], ["N", "2a", 0.1395, 0, 0.5378], ["N", "2a", 0.3815, 0, 0.1127], ["N", "2a", 0.5566, 0, 0.8377], ["N", "2a", 0.7257, 0, 0.333]], "relaxed_in": "r²SCAN", "starting_structure": "a calculated one, made by putting other elements into a structure from the Materials Project or the Crystallography Open Database and relaxing it with the learned potential PET-OMat"}, "values": {"host_band_gap_eV": 2.32, "stable_charges": [0, -1], "transition_levels": [{"charges": "0/-1", "above_valence_band_eV": 0.09, "below_conduction_band_eV": 2.24, "kind": "shallow acceptor"}], "formation_energy_with_fermi_level_at_valence_band_top_eV": {"0": 1.4, "-1": 1.49}, "formation_energy_with_fermi_level_in_mid_gap_eV": 0.32, "growth_for_these_energies": {"chemical_potentials_from_elements_at_0_K_eV": {"Al": -2.88, "Ge": -0.84}, "in_equilibrium_with": ["the phases into which the crystal would decompose, in its place", "solid Mg₃N₂ from the Materials Project", "solid Ca₄GeN₄ from the Materials Project", "solid MgGeN₂ from the Materials Project", "solid Ca₃GeN₃ from OQMD", "solid CaMg₂Al₂N₄ from our own calculations"]}}, "ground_state": {"method": "r²SCAN", "program": "our DFT code", "energy_above_hull_meV_per_atom": 47, "magnetic_order": "none"}, "notes_on_the_results": {"notes": ["Aligned by the mean electrostatic potential, HSE06's valence-band top lies 0.59 eV below r²SCAN's, and its conduction-band bottom 0.12 eV above r²SCAN's, whose gap is 1.62 eV with the supercell's settings. Unless it is said below, a deep level stays put while those edges move, so its depth changes by that edge's shift.", "The formation energies and levels are from single points in our DFT code with r²SCAN, at the same k-point, on the structures that VASP relaxed: the perfect cell's and the defect's at a charge of −1. The elements' energies are our DFT code's too, as the chemical potentials are. The structures, the spins, the orbitals that decide which states count and the band masses are VASP's. So are r²SCAN's own gap and band edges above, and the energy by which the perfect crystal traps a carrier, which therefore compares only roughly with the energies here.", "The level (0/−1) is shallow: no deeper state of its hole was found by a search that began in PBEsol, and a hydrogen-like model with a calculated band mass of 1.1 free-electron masses binds it by roughly 0.085 eV.", "At a charge of −1, it has 4 N at 1.86 to 1.93 Å, where Ge had 4 N at 1.84 to 1.93 Å.", "By these energies the crystal can't form from N₂ at 1000 K and 1 bar (−1.03 eV for N), so, of the growths that its competing phases allow, the one that needs the least of that gas is taken, whether or not it is the best. These energies put the crystal 23 meV per atom above its competing phases of other formulas, which is within the functional's error, so it is taken as level with them, which narrows the chemical potentials' range or fixes them.", "With the Fermi level less than 0.84 eV below the conduction-band bottom its energy is below zero, so it would form until it had pushed the Fermi level back.", "By this method, one hole traps itself in the perfect crystal by perhaps 0.24 eV, which is more than a shallow level here binds it. So it may trap itself beside the defect too, and that level be deeper. Only the nearest neighbours are listed, so longer bonds may be left out.", "The remaining notes are on the crystal's structure and ground state.", "The crystal lies 47 meV per atom above another structure of this formula, one built by analogy with a form of CaMg₃SiN₄, in space group I4_1/a."]}, "run_times": {"this_property": ["Our DFT code, r²SCAN single point (9 atoms, 81 k-points): 13 s on 4 vCPUs (Intel Xeon).", "Our DFT code, HSE06 single point with band energies (9 atoms, 81 k-points, bands at 2 k-points): 62 s on 16 vCPUs (Intel Xeon).", "Our DFT code, r²SCAN single point with band energies (9 atoms, 192 k-points, bands at 4 k-points): 18 s on 4 vCPUs (Intel Xeon).", "Our DFT code, r²SCAN DFPT Γ-point phonons, permittivity and Born charges with their ground state (9 atoms, 144 k-points, further k-points of its own for the field's response): 4.3 min on 4 vCPUs (Intel Xeon Platinum 8259CL).", "pydefect, finite-size charge corrections, 9 runs: 2 to 3 s each on 4 vCPUs, summing to 19 s.", "Our DFT code, r²SCAN single point, 2 runs (72 atoms, 1 k-point): 18 s (charged cell) and 23 s on 4 vCPUs (Intel Xeon).", "Its runs, timed or not, include those on the perfect crystal, and any on an element, but not those behind its hull of competing phases."]}}